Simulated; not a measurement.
{"formula": "MgSn(PO4)2", "space_group": "C2/m", "property": "band gap", "method": {"name": "HSE06, without phonons or spin–orbit coupling, but for the values that name the coupling", "program": "dft"}, "notes": ["The change that spin–orbit coupling makes to the gap is from HSE06 made self-consistent with it.", "Coordinates of k are in the reciprocal axes of the conventional cell."], "values": {"band_gap_eV": 4.94, "gap_type": "indirect", "valence_top_at": "zone-boundary point k = (0, 0, 0.5)", "conduction_bottom_at": "Γ", "least_direct_gap_eV": 5.01, "least_direct_gap_at": "Γ", "band_gap_with_spin_orbit_eV": 4.95, "least_direct_gap_with_spin_orbit_eV": 5.02}, "structure": {"cell": {"a": 7.917, "b": 5.265, "c": 6.558, "beta": 91.28}, "sites": [["Mg", "2a", 0, 0, 0], ["Sn", "2c", 0, 0, 0.5], ["P", "4i", 0.3488, 0, 0.2544], ["O", "4i", 0.2432, 0, 0.0644], ["O", "4i", 0.2499, 0, 0.4537], ["O", "8j", 0.0347, 0.2584, 0.7385]], "relaxed_in": "r²SCAN", "starting_structure": "a calculated one, made by putting other elements into a structure from the Materials Project or the Crystallography Open Database and relaxing it with the learned potential PET-OMat"}, "ground_state": {"method": "r²SCAN", "program": "dft", "energy_above_hull_meV_per_atom": 11, "band_gap_eV": 3.78, "band_gap_with_spin_orbit_eV": 3.79, "magnetic_order": "none"}, "notes_on_the_results": {"on_the_method": {"known_error": "In our tests on crystals other than halides to which it gave 4 to 6 eV, HSE06 missed 14 measured band gaps by 0.4 eV on average, nearly always too narrow, and 28 edges of absorption by as much, either way."}}, "run_times": {"this_property": ["HSE06 single point with band energies, 2 runs (12 atoms): 13 s (48 k-points, bands at 2 k-points) and 14 s (36 k-points, bands at 1 k-point) on 16 vCPUs (AMD EPYC).", "HSE06+SOC single point with band energies (12 atoms, 36 k-points, bands at 1 k-point): 77 s on 16 vCPUs (AMD EPYC).", "Together these used 28 vCPU-minutes."]}}